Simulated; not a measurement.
{"formula": "MoFeRuZn", "space_group": "F-43m", "property": "orbital make-up of the electronic states", "method": {"name": "r²SCAN, with Löwdin's projections of the states", "program": "our DFT code", "known_error": "In our tests on 61 crystals, our DFT code and VASP agreed within 0.05 eV on a centre and 1 point on a share nine times in ten, but another choice of orbitals often changes a share by 10 to 60% of itself, and typically moves a centre by 0.1 eV, or by 0.3 for an early metal's d and 0.7 for a metal's p."}, "notes": ["Our DFT code projects the states on free atoms' orbitals, made orthogonal by Löwdin's method, and our own script averages over energy, so counts and shares are approximate.", "A shell's centre is the mean energy of the middle 80% of its filled states, over all its element's atoms, and its marks are the means around their 10% and 90% points. Its count includes its share of the bonds, so a formally empty shell has one too.", "In our tests against measurement (in arXiv:1505.05245 and arXiv:2007.11150), r²SCAN put the d states of Zn and Cd 1.6 to 3.2 eV too high.", "Energies are from the Fermi level, and states are counted down to −12 eV, or −17 for Mo 4d and Zn 3d. A shell may have gaps between its marks, so its centre is a mean and needn't be a level. Weight in a distant band can pull a mark far out, and the centre too.", "Densities of states are of both spins, and are converged to about 5%, except beside narrow peaks and in dips. Those at the Fermi level are averaged over about 0.1 eV, so beside a steep edge they take in its tail.", "The rest of the states lies in shells that aren't named, such as most elements' outer s, or in no orbital, as between the atoms. Most metals' empty p shells aren't projected on, so their neighbours' counts and shares take in part of that weight.", "The remaining notes are on the crystal's structure and ground state.", "r²SCAN puts the magnetic metals Cr, Fe and Co too low in energy beside many of their compounds, so one that has been made can seem unstable, most of all where that element is among its competing phases.", "r²SCAN can give a metal moments that are too large, or that the real one lacks, and can choose the wrong order."], "caution": "The crystal's structure or ground state is in some doubt; see the notes after the results.", "structure": {"cell": {"a": 6.019}, "sites": [["Mo", "4a", 0, 0, 0], ["Fe", "4c", 0.25, 0.25, 0.25], ["Ru", "4d", 0.75, 0.75, 0.75], ["Zn", "4b", 0.5, 0.5, 0.5]], "relaxed_in": "r²SCAN", "starting_structure": "a calculated one from the Open Quantum Materials Database"}, "values": {"filled_shells": {"Mo 4d": {"electrons_per_atom": 5.4, "centre_eV": -3.05, "lower_mark_eV": -5.5, "upper_mark_eV": -1.0}, "Fe 3d": {"electrons_per_atom": 6.7, "centre_eV": -2.72, "lower_mark_eV": -4.5, "upper_mark_eV": -0.6}, "Ru 4d": {"electrons_per_atom": 7.5, "centre_eV": -2.91, "lower_mark_eV": -5.3, "upper_mark_eV": -1.0}, "Zn 3d": {"electrons_per_atom": 9.9, "centre_eV": -7.38, "lower_mark_eV": -7.5, "upper_mark_eV": -6.7}}, "states_at_the_fermi_level_per_eV_per_atom": 0.72, "mean_states_per_eV_per_atom_in_ranges_from_the_fermi_level": {"−1.5 to 0 eV": 0.77, "−0.3 to 0 eV": 0.67, "0 to 0.3 eV": 0.75, "0 to 1.5 eV": 0.77}, "shares_at_the_fermi_level_percent": {"Fe 3d": 48, "Ru 4d": 24, "Mo 4d": 15, "Zn 3d": 1, "the rest": 12}, "states_at_the_fermi_level_per_eV_per_atom_of_its_element": {"Mo 4d": 0.42, "Fe 3d": 1.39, "Ru 4d": 0.68, "Zn 3d": 0.022}}, "ground_state": {"method": "r²SCAN", "program": "our DFT code", "energy_above_hull_meV_per_atom": 127, "magnetic_order": "antiferromagnetic"}, "notes_on_the_results": {"notes": ["Within 1.5 eV of the Fermi level the density of states, per eV and atom and averaged over about 0.1 eV, is highest (1.20) at the upper end of that range. Within 1.5 eV of the Fermi level it is lowest (0.47) at +0.40 eV.", "The remaining notes are on the crystal's structure and ground state.", "In its magnetic order, a distortion strains the crystal by up to 0.4%, which is averaged out in the structure that is given."]}, "run_times": {"this_property": ["Our DFT code, r²SCAN single point with density of states (8 atoms, 384 k-points, 2,816-point k-mesh for the density of states, spin-polarised): 84 s on 16 vCPUs (Intel Xeon)."]}}